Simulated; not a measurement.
{"formula": "Li4SnS4", "space_group": "Pnma", "property": "lattice thermal conductivity", "of": {"temperature_K": 300}, "method": {"name": "the phonons' Boltzmann equation with three-phonon, four-phonon and isotope scattering, and wave-like tunnelling between branches, on forces from r²SCAN", "program": "The DFT code, phono3py 4.13 and FourPhonon 1.3, with our own scripts for the force constants", "known_error": "In our tests near 300 K, some in PBEsol, crystals that were too anharmonic for this method or had imaginary modes came out at 0.3 to 4 times the measured value."}, "notes": ["The crystal is taken as perfectly ordered, and any mixing of its elements on one kind of site, as in a solid solution, would usually lower the conductivity, and greatly if their masses differ widely.", "An element's sites are numbered in the order in which the structure lists them.", "Wavevectors q are in the reciprocal axes of the conventional cell.", "The values leave out spin–orbit coupling.", "The remaining notes are on the crystal's structure and ground state.", "The gap in r²SCAN is typically 20 to 30% too narrow, by our tests."], "caution": "Some of these results are doubtful; see the notes after them.", "structure": {"cell": {"a": 14.254, "b": 7.89, "c": 6.349}, "sites": [["Li", "4a", 0, 0, 0], ["Li", "4c", 0.0911, 0.25, 0.3732], ["Li", "8d", 0.1775, 0.5041, 0.822], ["Sn", "4c", 0.4084, 0.25, 0.8578], ["S", "4c", 0.0692, 0.25, 0.7648], ["S", "4c", 0.418, 0.25, 0.2342], ["S", "8d", 0.1603, 0.0003, 0.2135]], "relaxed_in": "r²SCAN", "starting_structure": "a calculated one from the Materials Project"}, "values": {"conductivity_W_per_m_K": null}, "ground_state": {"method": "r²SCAN", "program": "dft", "energy_above_hull_meV_per_atom": 0, "magnetic_order": "none"}, "notes_on_the_results": {"notes": ["The conductivity isn't settled, since at 300 K the calculated widths of its phonons are on average 23.2% of their frequencies, counting none as over 100%, and we trust this perturbation theory only up to 8%. Without four-phonon scattering, whose calculated rates are unsure once they are so high, the mean width would be 7.6%. The fitted force constants give no imaginary phonon.", "The solution itself came to 0.65 W/(m K), as a mean over directions. That and the figures below may be far off, and count as no values. In our tests, crystals that were too anharmonic mostly came out at 0.4 to 0.9 times their measured conductivities, but CuI at 4 times. The force constants were fitted to the forces in 40 randomly displaced supercells, with Born charges found by perturbation theory with r²SCAN.", "By direction, the solution came to 0.60 W/(m K) along a, 0.71 along b and 0.65 along c.", "The heat capacity is 1.84 MJ/(m³ K). In displacements as large as classical thermal motion's, the cubic forces are 22% of the harmonic ones. The strongest bonds set that figure, which says little of a loosely held atom. Over all the modes, most of which carry little heat, the phonons' widths are on average 23.2% of their frequencies, and would be 7.6% without four-phonon scattering. Four-phonon collisions make 27% of the scattering of those that carry the heat.", "Half of the heat is carried by phonons below 31 cm⁻¹, and nine tenths below 198, in a spectrum that reaches 473. Half is carried by free paths of over 9.8 nm, in modes that hold 0.30% of the heat capacity. Half is carried by phonons that are faster than 2.3 km/s, and half by those that live longer than 4.1 ps. These medians follow whichever modes still carry the heat, so more scattering can raise them.", "By frequency, in steps of 50 cm⁻¹ from zero, the shares of the heat are 72, 6, 5, 7, 3, 1 and 1%, with 4% above 350. By branch, counted from the lowest at each wavevector, the first 6 carry 28, 27, 8, 5, 8 and 0%, and the other 102 together 23%.", "These are the 8 modes with the largest shares of the heat on this mesh of 147 wavevectors, each with its number of equivalent wavevectors, its frequency, speed and lifetime, and their joint share: branch 1 at q = (0, 1/7, 0), ×2, 14 cm⁻¹, 2.4 km/s, 39 ps, 8.0%; branch 2 at q = (0, 1/7, 1/7), ×4, 26 cm⁻¹, 2.7 km/s, 11 ps, 6.7%; branch 1 at q = (1/3, 0, 0), ×2, 16 cm⁻¹, 1.9 km/s, 24 ps, 5.3%; branch 2 at q = (0, 0, 1/7), ×2, 19 cm⁻¹, 2.4 km/s, 18 ps, 5.1%; branch 2 at q = (1/3, 0, 0), ×2, 20 cm⁻¹, 2.5 km/s, 14 ps, 4.8%; branch 5 at q = (1/3, 1/7, 0), ×4, 42 cm⁻¹, 3.2 km/s, 4.3 ps, 3.9%; branch 2 at q = (1/3, 1/7, 1/7), ×8, 31 cm⁻¹, 2.4 km/s, 4.2 ps, 3.7%; branch 1 at q = (0, 1/7, 1/7), ×4, 23 cm⁻¹, 2.3 km/s, 7.4 ps, 3.3%. The modes nearest Γ also stand for the longer waves that the mesh misses, so their shares, and those of the lowest frequencies, depend on the mesh. The four-phonon rates are sampled at random, so the lifetime and share of a mode that is scattered mostly that way can be far off.", "It would be 32% higher without four-phonon scattering, 1% higher with one isotope of each element, and the same by relaxation times. Tunnelling between modes gives 54% of it, or 0.35 W/(m K), which is left out of the shares of the heat above. Our own correction for the longest sound waves, which phono3py's mesh samples poorly, gives 10% of the conductivity. In grains of 100 nm, whose walls scatter every phonon, it is 0.60 W/(m K), or 92% as much. That includes 0.35 W/(m K) of tunnelling, which was calculated again with the walls' scattering added to the modes' widths. Of the heat in those grains, tunnelling aside, half is carried below 35 cm⁻¹ and nine tenths below 210, and the lowest three branches carry 58%. With tunnelling, the conductivity within such a grain is 0.55 W/(m K) along a, 0.64 along b and 0.62 along c. Tunnelling isn't calculated again for the mean values without four-phonon scattering and with one isotope of each element, but is held at 0.35 W/(m K).", "By the fitted force constants, the lowest optical mode at Γ is 34 cm⁻¹, moving the atoms mostly along b, with 49% of its kinetic energy on Sn and 43% on S (25% on S3); and the lowest mode of the waves that double the cell, at q = (1/2, 0, 0), is 23 cm⁻¹, moving the atoms mostly along b, with 45% of its kinetic energy on S (24% on S3 and 11% on S1) and 45% on Sn. Under 40 cm⁻¹ the fit can be off by tens of cm⁻¹, and can hide a weak instability. A mode can be low because its atoms are heavy, so these shares needn't show which atom is held most loosely.", "At 300 K its phonons are strongly damped. Heat then also shifts their frequencies, which is left out, and can change the value by a third or more.", "A separate calculation of its harmonic spectrum, by frozen waves, found no imaginary mode at its own wavevectors.", "The remaining notes are on the crystal's structure and ground state.", "Learned potentials relaxed some other structures of this formula and put them higher, and DFT didn't calculate them, so one may still be lower."]}, "run_times": {"this_property": ["Drawing of randomly displaced supercells: 2 s on 4 vCPUs (AMD EPYC).", "r²SCAN single point, 44 runs: from 10 s (144 atoms, 2 k-points) to 65 s (180 atoms, 2×2×2 k-mesh) on 16 vCPUs (AMD EPYC), summing to 14 min.", "r²SCAN DFPT permittivity and Born charges with their ground state (36 atoms, 24 k-points, further k-points of its own for the field's response): 61 s on 16 vCPUs (AMD EPYC).", "phono3py and FourPhonon, phonon Boltzmann transport with three-phonon scattering and randomly sampled four-phonon processes, after a fit of force constants to given forces (36 atoms, 147 three-phonon q-points): 9.9 min on 16 vCPUs (AMD EPYC).", "Together these used 6.8 vCPU-hours."]}}